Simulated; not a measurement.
{"formula": "Sr3CuFe2O8", "space_group": "Pmm2", "property": "magnetic ground state among collinear orders", "method": {"name": "r²SCAN+U (U = 2.5 eV on Fe)", "program": "dft", "known_error": "On oxides and halides with a U in our tests, it told rightly whether a magnet has a net moment or is an antiferromagnet in 158 of 184, missed measured ordered moments by 0.3 μB on average, and gave an order to 10 of 11 that really have none. Its competing phases and elements may have used one too. Put on one zero, their energies agreed within 0.13 meV per atom in nine of ten, but about one magnetic run in fifty ended in another state."}, "notes": ["The moments are spins alone, and a site's is that within a sphere whose radius is about 0.4 of its atom's shortest bond.", "A label such as O3 counts that element's sites, in the structure's order.", "r²SCAN binds monovalent Cu in oxides too weakly against divalent Cu and the metal, by about 0.1 eV for each Cu atom in our test against measurement. So it makes Cu₂O unstable against CuO and Cu, though the real one is stable."], "caution": "Some of these results are doubtful; see the notes after them.", "values": {"magnetic_order": "antiferromagnetic", "kind_of_order_is_decided_in_this_method": true, "net_moment_μB_per_formula_unit": 0.0, "site_moments_μB": {"Fe": [3.51, -3.51], "O3": [0.06, -0.06], "O4": [0.07, -0.07]}, "list_of_orders": [{"order": "spins opposed in none of the Fe–Fe pairs at 3.78 Å, none at 3.87 Å, none at 3.89 Å and all at 7.71 Å", "energy_meV_per_magnetic_atom": -5.6}, {"order": "parallel spins", "energy_meV_per_magnetic_atom": 0}, {"order": "spins opposed in none of the Fe–Fe pairs at 3.78 Å, half at 3.87 Å, none at 3.89 Å and none at 7.71 Å", "energy_meV_per_magnetic_atom": 12.5}, {"order": "the ground state's order (spins opposed in none of the Fe–Fe pairs at 3.78 Å, none at 3.87 Å, all at 3.89 Å and all at 7.71 Å)", "energy_meV_per_magnetic_atom": 12.9}, {"order": "spins opposed in all of the Fe–Fe pairs at 3.78 Å, all at 3.87 Å, all at 3.89 Å and none at 7.71 Å", "energy_meV_per_magnetic_atom": 277}]}, "structure": {"cell": {"a": 3.84, "b": 11.77, "c": 3.764}, "sites": [["Sr", "1a", 0, 0, 0], ["Sr", "2g", 0, 0.3271, 0.0011], ["Cu", "1d", 0.5, 0.5, 0.507], ["Fe", "2h", 0.5, 0.1663, 0.5], ["O", "1b", 0, 0.5, 0.537], ["O", "1c", 0.5, 0, 0.4997], ["O", "2g", 0, 0.1684, 0.5011], ["O", "2h", 0.5, 0.1715, 0.9999], ["O", "2h", 0.5, 0.3431, 0.4946]], "relaxed_in": "r²SCAN+U (U = 2.5 eV on Fe)", "starting_structure": "a calculated one, made by putting other elements into a structure from the Materials Project or the Crystallography Open Database and relaxing it with the learned potential PET-OMat"}, "ground_state": {"method": "r²SCAN+U", "program": "dft", "energy_above_hull_meV_per_atom": 22}, "notes_on_the_results": {"notes": ["By their coarse meshes of k-points, the list's energies can be several meV off.", "Spins are parallel out to 3.84 Å, and opposed in all of the Fe–Fe pairs at 3.92 Å and in none at 5.38 Å. The spins form alternating (010) layers, 3.9 to 7.9 Å apart. The pairs that O bridges at over 140° are Fe–O–Fe at 3.76 Å (176°) and 3.84 Å (179°), all parallel; and Fe–O–Fe at 3.92 Å (180°), all opposed.", "This is the lowest state found from 15 collinear starts. The list's distances and energies, per Fe, are from rougher runs with fewer k-points, on the structure relaxed from parallel spins. With the two compared states relaxed and with the full k-points, this state lies 7.2 meV per Fe below parallel spins. The order that is lowest in the list ends 0.4 meV per Fe above this one. The list leaves out further states, from +86 up.", "This order ends lower than in the list, after a relaxation that strains the crystal by up to 1.4% and shifts atoms by up to 0.13 Å.", "The electrons with a U may settle in several states, and this is the lowest that a search found in this cell.", "The crystal comes out as a metal with its U, which suits insulators: a U favours moments, and an order of charges or orbitals that would open a gap can be missed."]}}